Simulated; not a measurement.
{"formula": "HfNb2Ge", "space_group": "Cmcm", "property": "plasma frequency and Fermi velocity", "method": {"name": "r²SCAN", "program": "The DFT code and BoltzTraP2 26.3.1", "known_error": "In our tests on 28 metals, its plasma frequencies missed the measured ones by 13% in the median and were mostly too high, most of all in the magnets Fe and FeSn, at 1.7 and 2.6 times the measured."}, "notes": ["BoltzTraP2 interpolated the bands from 1692 irreducible k-points. The sums over the Fermi surface are at 300 K, without spin–orbit coupling. The plasma frequency is Drude's, unscreened. All electrons are taken to have one mean free path λ, which isn't calculated. Correlations that make electrons heavier are left out."], "values": {"plasma_frequency_eV": 4.02, "rms_fermi_velocity_1e5_m_per_s": 4.55, "resistivity_times_mean_free_path_1e-16_ohm_m2": 15.4, "lowest_plasma_frequency_eV": 2.57, "highest_plasma_frequency_eV": 4.96, "resistivity_times_mean_free_path_along_best_axis_1e-16_ohm_m2": 9.95, "resistivity_times_mean_free_path_along_worst_axis_1e-16_ohm_m2": 31.6}, "structure": {"cell": {"a": 3.637, "b": 19.805, "c": 4.052}, "sites": [["Hf", "4c", 0, 0.1959, 0.25], ["Nb", "4c", 0, 0.5658, 0.25], ["Nb", "4c", 0, 0.9403, 0.25], ["Ge", "4c", 0, 0.3359, 0.25]], "relaxed_in": "r²SCAN", "starting_structure": "a calculated one from the Alexandria database"}, "ground_state": {"method": "r²SCAN", "program": "dft", "energy_above_hull_meV_per_atom": 32, "magnetic_order": "none"}, "notes_on_the_results": {"notes": ["The plasma frequency is 4.96 eV along a, 4.18 along c and 2.57 along b, with a root mean square of 4.02. On their own k-mesh, these sums have 0.55 states per eV and atom at the Fermi level.", "The resistivity times λ is 9.95 × 10⁻¹⁶ Ω m² along a, 16.0 along c and 31.6 along b, with a harmonic mean of 15.4."]}, "run_times": {"this_property": ["r²SCAN single point with band energies (8 atoms, 384 k-points, bands at 108 k-points): 30 s on 4 vCPUs (Intel Xeon).", "r²SCAN single point with band energies, 6 runs (8 atoms, 384 k-points): from 13 s (bands at 258 k-points) to 32 s (bands at 1,692 k-points) on 16 vCPUs (Intel Xeon), summing to 2.2 min.", "BoltzTraP2, band interpolation and Boltzmann transport, 4 runs (8 atoms, 6 bands): from 5 s (108 irreducible k-points) to 20 s (1,692 irreducible k-points) on 4 vCPUs (AMD EPYC), summing to 36 s.", "Together these used 40 vCPU-minutes."]}}